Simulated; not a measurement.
{"formula": "TmNiSi2", "space_group": "Cmcm", "property": "electric field gradients and quadrupole couplings", "method": {"name": "r²SCAN", "program": "our DFT code", "known_error": "In our tests on 74 crystals, 83 quadrupole couplings of various elements lay typically 10% from the measured ones, and within 25% four times in five, though small ones can be far off."}, "notes": ["The gradients are for atoms at rest. Vzz is the tensor's principal value of largest size. A coupling is the size of eQVzz/h, for the isotope's tabulated quadrupole moment Q (Stone, IAEA, INDC(NDS)-0833, 2021). A site's number counts its element's sites in the structure's order.", "The gradient at Ni is less sure than the known error says. In our repeats of gradients over 0.3 × 10²¹ V/m² that passed our other checks, our DFT code's and VASP's sizes differed by over a quarter at 17 of 48 sites of Ni and 12 of 44 of Ir, against 4% of all others.", "In our tests on five metals of lanthanides with 4f in the core, each relaxed in both codes, our DFT code's and VASP's gradients at atoms other than the lanthanide and Pt differed by up to a quarter, and small ones and their asymmetries by more.", "Any hyperfine field from the 4f moments of Tm is left out.", "The remaining notes are on the crystal's structure and ground state.", "Tm is calculated as trivalent, with its 4f electrons held in the core, so their moment and levels are left out. Its PAW file is pslibrary's, regenerated with an added f projector that was set by agreement with VASP."], "caution": "Some of these results are doubtful; see the notes after them.", "values": {"sites": {"Tm": {"Vzz_1e21_V_per_m2": null}, "Ni": {"Vzz_1e21_V_per_m2": 0.34, "asymmetry": 0.13, "Vzz_axis": "along a", "isotope": "61Ni", "quadrupole_coupling_size_MHz": 1.34, "highest_NQR_line_MHz": 0.674}, "Si1": {"Vzz_1e21_V_per_m2": 2.07, "asymmetry": 0.97}, "Si2": {"Vzz_1e21_V_per_m2": -3.55, "asymmetry": 0.08}}}, "structure": {"cell": {"a": 3.899, "b": 16.42, "c": 3.907}, "sites": [["Tm", "4c", 0, 0.1059, 0.25], ["Ni", "4c", 0, 0.3242, 0.25], ["Si", "4c", 0, 0.4601, 0.25], ["Si", "4c", 0, 0.7495, 0.25]], "relaxed_in": "r²SCAN", "starting_structure": "a calculated one from the Materials Project"}, "ground_state": {"method": "r²SCAN", "program": "our DFT code", "energy_above_hull_meV_per_atom": 0, "magnetic_order_without_4f_moments": "none"}, "notes_on_the_results": {"notes": ["In 10²¹ V/m², Vzz comes out as +9.26 (asymmetry 0.17) at Tm. That isn't given as a value, since the 4f electrons are frozen as a round shell, which leaves out their own gradient.", "At Ni, a coarser mesh of k-points changes the gradient by 10%.", "By Löwdin's projections, Ni's d orbitals hold 8.89 electrons, and dxy + dx²−y² − (dxz + dyz)/2 − dz² is +0.01, with z along the axis of Vzz. These counts move charge from anions to cations, so they compare only between sites with like neighbours, and to about 0.03 electron. A positive imbalance makes Vzz more positive, but uneven p orbitals, which aren't counted, often outweigh it.", "At Si1 and Si2, a coarser mesh of k-points may change the gradient by up to a quarter, or by 0.04 × 10²¹ V/m² where it is small.", "Where the asymmetry is near 1, Vzz's sign and axis say little."]}, "run_times": {"this_property": ["Our DFT code, r²SCAN single point with electric field gradients, 2 runs (8 atoms): 10 s (1,600 k-points) and 18 s (3,264 k-points) on 16 vCPUs (AMD EPYC).", "Our DFT code, r²SCAN single point (8 atoms, 720 k-points): 25 s on 4 vCPUs (AMD EPYC).", "Together these used 9.1 vCPU-minutes."]}}